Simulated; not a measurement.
{"formula": "C15H13ClN2O", "space_group": "P2_1", "property": "electric field gradients and quadrupole couplings", "method": {"name": "r²SCAN+rVV10", "program": "dft", "known_error": "In our tests on 74 crystals, 83 quadrupole couplings of various elements lay typically 10% from the measured ones, and within 25% four times in five, though small ones can be far off."}, "notes": ["The gradients are for atoms at rest. Vzz is the tensor's principal value of largest size. A coupling is the size of eQVzz/h, for the isotope's tabulated quadrupole moment Q (Stone, IAEA, INDC(NDS)-0833, 2021). A site's number counts its element's sites in the structure's order.", "Our tests had no ²H, and no ¹⁴N in a molecule. Where water or a CH₃, NH₃ or NH₄ group turns, a measured coupling is an average, and can be far smaller.", "The remaining notes are on the crystal's structure and ground state.", "In a crystal of molecules, the gap in r²SCAN+rVV10 was typically 35 to 45% narrower than by G₀W₀ in our tests."], "values": {"sites": {"C1": {"Vzz_1e21_V_per_m2": 2.39, "asymmetry": 0.32}, "C2": {"Vzz_1e21_V_per_m2": 3.37, "asymmetry": 0.15}, "C3": {"Vzz_1e21_V_per_m2": -3.65, "asymmetry": 0.57}, "C4": {"Vzz_1e21_V_per_m2": 3.79, "asymmetry": 0.32}, "C5": {"Vzz_1e21_V_per_m2": 2.76, "asymmetry": 0.16}, "C6": {"Vzz_1e21_V_per_m2": 2.43, "asymmetry": 0.32}, "C7": {"Vzz_1e21_V_per_m2": 2.91, "asymmetry": 0.18}, "C8": {"Vzz_1e21_V_per_m2": 2.95, "asymmetry": 0.12}, "C9": {"Vzz_1e21_V_per_m2": 1.65, "asymmetry": 0.6}, "C10": {"Vzz_1e21_V_per_m2": 4.0, "asymmetry": 0.12}, "C11": {"Vzz_1e21_V_per_m2": 2.37, "asymmetry": 0.29}, "C12": {"Vzz_1e21_V_per_m2": 2.87, "asymmetry": 0.16}, "C13": {"Vzz_1e21_V_per_m2": 2.45, "asymmetry": 0.65}, "C14": {"Vzz_1e21_V_per_m2": 3.26, "asymmetry": 0.04}, "C15": {"Vzz_1e21_V_per_m2": 2.9, "asymmetry": 0.16}, "H1": {"Vzz_1e21_V_per_m2": 2.7, "asymmetry": 0.04, "isotope": "2H", "quadrupole_coupling_size_MHz": 0.187, "highest_NQR_line_MHz": 0.142}, "H2": {"Vzz_1e21_V_per_m2": 3.19, "asymmetry": 0.15, "isotope": "2H", "quadrupole_coupling_size_MHz": 0.22, "highest_NQR_line_MHz": 0.173}, "H3": {"Vzz_1e21_V_per_m2": 2.88, "asymmetry": 0.06, "isotope": "2H", "quadrupole_coupling_size_MHz": 0.199, "highest_NQR_line_MHz": 0.152}, "H4": {"Vzz_1e21_V_per_m2": 3.06, "asymmetry": 0.15, "isotope": "2H", "quadrupole_coupling_size_MHz": 0.212, "highest_NQR_line_MHz": 0.167}, "H5": {"Vzz_1e21_V_per_m2": 2.86, "asymmetry": 0.07, "isotope": "2H", "quadrupole_coupling_size_MHz": 0.198, "highest_NQR_line_MHz": 0.152}, "H6": {"Vzz_1e21_V_per_m2": 2.9, "asymmetry": 0.06, "isotope": "2H", "quadrupole_coupling_size_MHz": 0.2, "highest_NQR_line_MHz": 0.153}, "H7": {"Vzz_1e21_V_per_m2": 2.86, "asymmetry": 0.07, "isotope": "2H", "quadrupole_coupling_size_MHz": 0.198, "highest_NQR_line_MHz": 0.152}, "H8": {"Vzz_1e21_V_per_m2": 2.84, "asymmetry": 0.08, "isotope": "2H", "quadrupole_coupling_size_MHz": 0.196, "highest_NQR_line_MHz": 0.151}, "H9": {"Vzz_1e21_V_per_m2": 2.91, "asymmetry": 0.06, "isotope": "2H", "quadrupole_coupling_size_MHz": 0.201, "highest_NQR_line_MHz": 0.154}, "H10": {"Vzz_1e21_V_per_m2": 2.85, "asymmetry": 0.06, "isotope": "2H", "quadrupole_coupling_size_MHz": 0.197, "highest_NQR_line_MHz": 0.151}, "H11": {"Vzz_1e21_V_per_m2": 2.92, "asymmetry": 0.07, "isotope": "2H", "quadrupole_coupling_size_MHz": 0.202, "highest_NQR_line_MHz": 0.155}, "H12": {"Vzz_1e21_V_per_m2": 2.55, "asymmetry": 0.03, "isotope": "2H", "quadrupole_coupling_size_MHz": 0.176, "highest_NQR_line_MHz": 0.133}, "H13": {"Vzz_1e21_V_per_m2": 2.65, "asymmetry": 0.08, "isotope": "2H", "quadrupole_coupling_size_MHz": 0.183, "highest_NQR_line_MHz": 0.141}, "O": {"Vzz_1e21_V_per_m2": -13.7, "asymmetry": 0.41, "isotope": "17O", "quadrupole_coupling_size_MHz": 8.51, "highest_NQR_line_MHz": 2.48}, "N1": {"Vzz_1e21_V_per_m2": -5.69, "asymmetry": 0.32, "isotope": "14N", "quadrupole_coupling_size_MHz": 2.81, "highest_NQR_line_MHz": 2.34}, "N2": {"Vzz_1e21_V_per_m2": -8.03, "asymmetry": 0.01, "isotope": "14N", "quadrupole_coupling_size_MHz": 3.97, "highest_NQR_line_MHz": 2.99}, "Cl": {"Vzz_1e21_V_per_m2": 34.1, "asymmetry": 0.14, "Vzz_axis": "towards a neighbouring C", "isotope": "35Cl", "quadrupole_coupling_size_MHz": 67.4, "highest_NQR_line_MHz": 33.8}}}, "structure": {"cell": {"a": 6.511, "b": 7.818, "c": 12.74, "beta": 100.1}, "sites": [["C", "2a", 0.0347, 0.0079, 0.1542], ["C", "2a", 0.097, 0.9097, 0.2446], ["C", "2a", 0.1742, 0.0351, 0.0848], ["C", "2a", 0.179, 0.5, 0.5407], ["C", "2a", 0.2804, 0.7792, 0.6973], ["C", "2a", 0.2976, 0.8393, 0.2657], ["C", "2a", 0.3006, 0.3654, 0.2468], ["C", "2a", 0.3493, 0.8734, 0.7894], ["C", "2a", 0.3508, 0.6289, 0.5295], ["C", "2a", 0.3662, 0.7372, 0.3613], ["C", "2a", 0.3729, 0.9643, 0.1031], ["C", "2a", 0.3694, 0.2709, 0.3386], ["C", "2a", 0.4207, 0.7268, 0.6326], ["C", "2a", 0.4334, 0.8653, 0.1935], ["C", "2a", 0.4412, 0.4168, 0.1825], ["H", "2a", -0.0104, 0.8848, 0.2989], ["H", "2a", 0.0547, 0.1545, 0.5394], ["H", "2a", 0.1203, 0.5631, 0.8629], ["H", "2a", 0.1288, 0.9551, 0.4896], ["H", "2a", 0.1167, 0.7455, 0.6759], ["H", "2a", 0.1372, 0.3994, 0.2251], ["H", "2a", 0.2393, 0.9133, 0.8395], ["H", "2a", 0.2599, 0.2298, 0.3887], ["H", "2a", 0.3863, 0.4913, 0.1113], ["H", "2a", 0.4116, 0.31, 0.7901], ["H", "2a", 0.4781, 0.9871, 0.0475], ["H", "2a", 0.4828, 0.5514, 0.5134], ["H", "2a", 0.497, 0.6504, 0.359], ["O", "2a", 0.2262, 0.363, 0.5874], ["N", "2a", 0.017, 0.0422, 0.5002], ["N", "2a", 0.2782, 0.747, 0.4431], ["Cl", "2a", 0.0966, 0.1611, 0.9729]], "relaxed_in": "r²SCAN+rVV10", "starting_structure": "a measured one from the Crystallography Open Database"}, "ground_state": {"method": "r²SCAN+rVV10", "program": "dft", "energy_above_hull_meV_per_atom": 229, "magnetic_order": "none"}, "notes_on_the_results": {"notes": ["Among the atoms of Cl, Vzz lies along 2 different directions.", "By Löwdin's projections, Cl's p orbital along the axis of Vzz holds 1.28 electrons, and the two across it 1.93 each on average. These counts move charge from anions to cations, so they compare only between sites with like neighbours, and to about 0.03 electron. In our tests such counts followed large changes of a gradient, but not always those of about 10%.", "The remaining notes are on the crystal's structure and ground state.", "Its volume ends 7% smaller than in the measured structure from which it began. The calculation leaves out thermal and zero-point expansion."]}, "run_times": {"this_property": ["r²SCAN+rVV10 single point with electric field gradients (64 atoms, 75 k-points): 27 s on 16 vCPUs (AMD EPYC).", "r²SCAN+rVV10 single point (64 atoms, 75 k-points): 44 s on 16 vCPUs (AMD EPYC).", "Together these used 19 vCPU-minutes."]}}